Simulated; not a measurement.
{"material": "amorphous Sb₄₁Te₃₁Se₂₈", "family": "selector and phase-change alloys", "design": {"base": "Sb", "second": "Te", "second_percent": 31, "third": "Se", "third_percent": 28, "fourth": null, "fourth_percent": 0}, "nominal_atomic_percent": {"Sb": 41.0, "Se": 28.0, "Te": 31.0}, "method": "One cell of this glass, which learned potentials quenched from the melt and DFT then relaxed. One cell's values scatter about the glass's. The melts were cooled under a load, which was chosen to bring six trial glasses near their measured densities. So fast a quench leaves more disorder than a real glass has, and the composition may really crystallise or unmix. VASP then calculated the cells in r²SCAN+rVV10 at one k-point, without spin. A cell counts as relaxed if no force is over 0.15 eV/Å. A learned potential proposes how the ions follow a strain or a field, and directions in which it slides are pinned. That can leave one cell's modulus a fifth too high. The moduli are Voigt's averages, an upper bound. Neighbours are counted within 0.4 Å of the sum of their covalent radii but not across four-membered rings, and their means are over the atoms. The mean bond length averages each kind of bond's median. The formation energy is from the elements' crystals and molecules, whose runs had their own cutoff and k-meshes, with no correction. The electrons' responses are plain r²SCAN's. The spectrum is of independent electrons on a finer mesh, with the empty bands raised by HSE06's shift. Tauc's line is fitted where α is 100,000 to 400,000 per cm. The index is at 1550 nm, from that spectrum alone. The index leaves out the defects' absorption, below the Tauc gap or under 0.25 eV in r²SCAN. A nearly gapless cell's index can be a fifth from the others'.", "check_against_measurements": {"summary": "Against measurements on chalcogenide films and glasses, this method's mean error, and its root-mean-square error in a change, were: density 3% low and 4% (32 cases, and 1 with no value); Young's modulus 14% low and 20% (32 cases); index 7% high and 11% (18 cases); dielectric constant κ 4% high and 24% (8 cases, and 2 with no value); Tauc gap 22% low and 29% (27 cases). Over amorphous materials of all sorts, they were 1% high and 2% for 50 bond lengths, and 1% high and 13% for 53 coordination numbers. Between like materials the Tauc gap did no better than predicting no change. There were too few cases to judge dielectric constant κ. No formation energy or thermal conductivity was compared.", "properties": {"density": {"bar": "met", "least_change_taken_as_resolved": "10%"}, "Young's modulus": {"bar": "missed, with an error in a change of 20%, against a bar of 13% and 44% for predicting no change", "least_change_taken_as_resolved": "22%"}, "refractive index": {"bar": "missed, with an error in a change of 11%, against a bar of 3.5% and 22% for predicting no change", "least_change_taken_as_resolved": "13%"}, "mean bond length": {"bar": "missed, with an error in a change of 2.7% among films, against a bar of 2% and 22% for predicting no change", "least_change_taken_as_resolved": "4%"}, "mean coordination number": {"bar": "missed, with an error in a change of 13% (15% among films), against a bar of 10% and 69% for predicting no change", "least_change_taken_as_resolved": "17%"}}, "failed": {"Tauc gap, between like materials": "an error in a change of 29%, against a bar of 9% and 24% for predicting no change"}}, "atoms_in_the_cell": {"Sb": 40, "Se": 27, "Te": 30}, "density_g_per_cm3": 5.646, "youngs_modulus_gpa": 26.668, "mean_coordination": 2.68, "mean_bond_length_angstrom": 2.8, "formation_energy_ev_per_atom": -0.096, "refractive_index": 4.504, "tauc_gap_ev": 0.848, "bulk_modulus_gpa": 19.665, "shear_modulus_gpa": 10.466, "hse06_gap_between_levels_at_gamma_ev": 0.561, "failures": ["It gave no response to a field. Its gap in r²SCAN is under 0.25 eV, which is too narrow for a finite field."], "structure_from_the_learned_potential": {"cubic_cell_side_angstrom": 14.633, "positions_angstrom": {"Sb": [[5.443, 7.28, 1.926], [2.267, 10.567, 2.677], [14.127, 10.923, 8.925], [4.272, 0.077, 2.484], [5.881, 8.486, 9.27], [2.671, 5.993, 9.25], [3.463, 9.642, 10.965], [0.531, 2.001, 6.015], [14.581, 2.308, 9.802], [13.39, 11.037, 1.444], [14.605, 8.521, 5.995], [10.72, 11.29, 4.244], [3.305, 5.15, 5.591], [7.355, 7.035, 12.571], [13.046, 7.506, 12.97], [3.575, 10.256, 6.592], [4.138, 1.873, 9.344], [6.773, 10.837, 12.634], [13.75, 0.553, 2.296], [10.293, 14.442, 12.249], [9.954, 7.393, 8.974], [1.707, 1.055, 13.277], [4.941, 4.079, 12.929], [12.129, 14.239, 6.015], [11.806, 5.358, 1.691], [8.149, 13.579, 1.128], [2.517, 11.304, 13.3], [6.723, 13.324, 5.112], [8.539, 6.32, 3.861], [10.149, 11.76, 9.331], [8.328, 1.047, 8.7], [7.661, 9.054, 5.513], [0.315, 4.005, 14.169], [13.061, 12.16, 13.384], [12.147, 7.115, 5.14], [5.836, 0.168, 12.631], [6.242, 2.656, 5.94], [10.58, 4.267, 12.408], [3.498, 4.053, 1.961], [11.035, 3.342, 5.173]], "Se": [[7.99, 9.446, 10.711], [11.131, 1.023, 3.929], [5.327, 6.474, 10.919], [3.819, 7.773, 7.261], [12.487, 1.927, 7.15], [6.318, 2.15, 10.838], [7.014, 4.957, 14.21], [1.267, 0.688, 8.167], [3.113, 5.393, 14.314], [8.748, 3.024, 6.993], [8.475, 13.277, 10.755], [13.472, 10.839, 6.348], [10.107, 9.567, 6.231], [11.44, 9.528, 2.43], [4.746, 1.839, 14.342], [2.528, 6.103, 3.188], [5.841, 0.451, 7.319], [12.371, 9.241, 9.875], [0.538, 8.757, 3.48], [1.179, 2.883, 1.756], [2.011, 9.359, 0.404], [8.034, 7.848, 1.85], [5.656, 8.827, 13.839], [6.041, 5.664, 4.052], [0.269, 10.917, 12.051], [14.136, 0.754, 11.861], [4.149, 13.052, 4.479]], "Te": [[8.791, 5.211, 10.378], [11.076, 10.439, 11.998], [12.562, 13.28, 9.309], [9.103, 11.115, 14.22], [10.455, 6.877, 13.984], [4.839, 9.622, 3.407], [0.863, 5.056, 7.222], [13.03, 5.179, 11.319], [3.041, 11.664, 9.026], [9.403, 13.562, 6.965], [3.18, 14.109, 11.468], [13.529, 4.734, 4.122], [6.316, 11.026, 7.168], [11.808, 5.75, 7.593], [10.822, 1.878, 10.407], [7.577, 6.865, 7.453], [1.153, 7.974, 10.594], [11.667, 13.282, 1.713], [1.038, 13.607, 0.597], [9.347, 3.919, 2.604], [0.38, 14.074, 4.589], [8.014, 11.305, 3.32], [2.261, 3.536, 11.014], [6.906, 0.999, 3.094], [5.206, 4.241, 8.083], [3.295, 2.362, 4.833], [5.441, 12.812, 0.547], [12.31, 2.965, 0.287], [14.453, 6.586, 0.643], [8.535, 1.236, 13.928]]}}, "structure_relaxed_by_dft": {"cubic_cell_side_angstrom": 14.714, "positions_angstrom": {"Sb": [[5.368, 7.262, 1.876], [2.246, 10.577, 3.029], [14.228, 11.014, 9.066], [4.322, 0.159, 2.715], [5.703, 8.584, 9.41], [2.679, 6.108, 9.214], [3.389, 9.996, 10.839], [0.652, 1.983, 5.929], [0.014, 2.29, 9.82], [13.611, 11.085, 1.636], [14.589, 8.51, 6.158], [10.872, 11.305, 4.285], [3.366, 5.296, 5.7], [7.331, 7.15, 12.646], [13.097, 7.505, 12.952], [3.645, 10.448, 6.49], [4.204, 1.723, 9.406], [6.653, 10.955, 12.828], [13.735, 0.636, 2.235], [10.37, 14.463, 12.292], [9.872, 7.409, 8.945], [1.836, 1.062, 13.226], [5.006, 4.026, 12.951], [12.148, 14.419, 5.988], [11.885, 5.399, 1.693], [8.248, 13.605, 1.146], [2.616, 11.431, 13.552], [6.85, 13.341, 5.153], [8.566, 6.467, 3.708], [10.233, 11.693, 9.478], [8.388, 0.95, 8.786], [7.746, 9.079, 5.567], [0.396, 4.018, 14.27], [13.298, 12.267, 13.675], [12.129, 7.195, 5.163], [5.978, 0.102, 12.793], [6.432, 2.702, 6.049], [10.578, 4.298, 12.467], [3.529, 3.985, 2.033], [11.094, 3.418, 5.282]], "Se": [[7.759, 9.56, 10.764], [11.167, 1.135, 3.933], [5.257, 6.538, 11.052], [3.591, 7.797, 7.145], [12.584, 1.973, 7.157], [6.371, 2.056, 10.899], [7.054, 4.985, 14.203], [1.298, 0.678, 8.123], [3.149, 5.272, 14.401], [8.803, 3.063, 7.242], [8.54, 13.311, 10.82], [13.622, 10.909, 6.467], [10.209, 9.604, 6.301], [11.515, 9.603, 2.383], [4.835, 1.825, 14.417], [2.647, 6.125, 3.197], [5.932, 0.451, 7.299], [12.395, 9.287, 9.871], [0.55, 8.67, 3.659], [1.142, 2.925, 1.841], [1.781, 9.617, 0.64], [7.937, 7.91, 1.664], [5.535, 8.881, 13.901], [6.1, 5.735, 4.001], [0.385, 11.052, 12.216], [14.293, 0.741, 11.878], [4.243, 13.063, 4.567]], "Te": [[8.774, 5.282, 10.46], [11.142, 10.43, 12.012], [12.562, 13.326, 9.42], [9.114, 11.178, 14.231], [10.531, 6.929, 14.025], [4.908, 9.655, 3.309], [0.892, 5.055, 7.198], [13.051, 5.162, 11.337], [2.91, 11.934, 8.765], [9.48, 13.588, 7.007], [3.29, 13.994, 11.627], [13.55, 4.822, 4.194], [6.372, 11.051, 7.231], [11.877, 5.841, 7.64], [10.866, 1.879, 10.481], [7.584, 6.831, 7.373], [1.232, 8.162, 10.526], [11.748, 13.332, 1.739], [0.872, 13.643, 0.498], [9.424, 4.001, 2.579], [0.358, 14.197, 4.466], [8.195, 11.35, 3.345], [2.35, 3.413, 11.056], [7.009, 0.957, 3.136], [5.16, 4.148, 8.18], [3.389, 2.308, 4.807], [5.509, 12.893, 0.591], [12.381, 3.032, 0.245], [14.582, 6.613, 0.571], [8.631, 1.203, 14.0]]}}, "run_times": ["melt and quench on a learned NEP in LAMMPS, and an anneal on PET-MAD-S 1.6, 6 runs (97 to 103 atoms): 877 to 1,385 s each on 4 vCPUs (AMD EPYC).", "r²SCAN+rVV10 relaxation in VASP, 6 runs (97 to 103 atoms): 539 to 1,399 s each on 16 vCPUs (AMD EPYC, Intel Xeon).", "r²SCAN response to a field in VASP, with no result: 105 s on 16 vCPUs (AMD EPYC).", "r²SCAN+rVV10 elastic constants in VASP, 6 runs (97 to 103 atoms): 888 to 1,468 s each on 16 vCPUs (AMD EPYC, Intel Xeon).", "HSE06 levels in VASP, 4 runs (97 to 103 atoms): 158 to 330 s each on 16 vCPUs (AMD EPYC, Intel Xeon).", "r²SCAN optical spectrum in VASP, 4 runs (97 to 103 atoms): 359 to 871 s each on 16 vCPUs (AMD EPYC, Intel Xeon).", "r²SCAN response to a field in VASP, 3 runs (97 to 103 atoms): 1,513 to 6,926 s each on 16 vCPUs (AMD EPYC, Intel Xeon).", "r²SCAN+rVV10 force constants in VASP, 3 runs (97 to 103 atoms): 563 to 1,075 s each on 16 vCPUs (AMD EPYC, Intel Xeon)."]}